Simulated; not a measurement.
{"formula": "VWMo", "space_group": "I4mm", "property": "electron–phonon coupling and superconductivity", "method": {"name": "Harmonic phonons and their coupling to the electrons by linear response in PBEsol, with spin–orbit coupling, and then the isotropic Eliashberg equations, with an assumed μ* of 0.13, the conventional value (arXiv:cond-mat/9604124), which we take at the phonons' root mean square energy", "program": "dft", "known_error": "In our tests on 11 heavy superconductors it gave 0.4 to 3.4 times the measured transition temperatures, and typically 0.8 times."}, "notes": ["The mesh of phonons stands for a supercell 12 Å wide. The electrons' smearing of 0.4 eV, with which the phonons were calculated, can hide a weak charge-density wave. For the sums over the Fermi surface, the phonons and their coupling were interpolated onto a much denser mesh.", "A transition temperature of zero means that none was found down to 0.1 K.", "It's in PBEsol since we don't run r²SCAN's linear response with spin–orbit coupling."], "caution": "Some of these results are doubtful; see the notes after them.", "values": {"electron_phonon_coupling_lambda": 0.18, "lambda_by_the_element_that_moves": {"V": 0.06, "W": 0.06, "Mo": 0.06}, "three_lowest_branches_share_of_lambda_percent": 36, "most_strongly_coupled_share_of_the_zone_that_gives_half_of_lambda_percent": 42, "superconducting_temperature_K": 0.0, "superconducting_temperature_at_other_mu_star_K": {"0.10": 0, "0.16": 0}, "superconducting_temperature_anisotropic_K": 0.0, "sommerfeld_coefficient_with_phonon_enhancement_mJ_per_K2_per_mol_of_formula_units": 3.5, "states_of_both_spins_at_fermi_level_per_eV_per_atom": 0.41, "plasma_energy_eV": 6.8, "root_mean_square_fermi_speed_1e6_m_per_s": 0.79, "coupling_weighted_logarithmic_mean_phonon_energy_meV": 23, "coupling_weighted_root_mean_square_phonon_energy_meV": 27, "lambda_times_mean_square_phonon_energy_meV2": 130, "phonon_energy_below_which_half_of_lambda_lies_meV": 27, "highest_phonon_energy_meV": 39}, "structure": {"cell": {"a": 3.098, "c": 9.276}, "sites": [["V", "2a", 0, 0, 0], ["W", "2a", 0, 0, 0.3335], ["Mo", "2a", 0, 0, 0.6639]], "relaxed_in": "r²SCAN", "starting_structure": "a calculated one from the Open Quantum Materials Database"}, "ground_state": {"method": "r²SCAN", "program": "dft", "energy_above_hull_meV_per_atom": 0, "magnetic_order": "none"}, "notes_on_the_results": {"notes": ["The values aren't for the structure given, but for the one to which it relaxes again in PBEsol without spin–orbit coupling, where its volume is 1.7% smaller.", "With an eighth of the points on the mesh for the Fermi surface, λ comes out within 1%. The full mesh's density of states is within 3% of the converged one. The phonons' own mesh wasn't refined. At q = (0.5, 0, 0.5) in the reciprocal axes of the cell that is given, where a distortion would double the primitive cell, the phonons are merely interpolated, so an instability there could be missed."]}, "run_times": {"this_property": ["PBEsol single point (3 atoms, 243 k-points): 5 s on 4 vCPUs (Intel Xeon).", "PBEsol relaxation, 2 runs (3 atoms, 6 steps): 15 s (800 k-points) and 29 s (4,500 k-points) on 4 vCPUs (Intel Xeon).", "PBEsol+SOC DFPT electron–phonon coupling with its ground state, Boltzmann resistivity and Eliashberg equations (3 atoms, 864 k-points, 32-point q-mesh, 16,384-point fine k- and q-mesh): 61 min on 60 vCPUs (Intel Xeon).", "Together these used 61 vCPU-hours."]}}